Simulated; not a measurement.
{"formula": "RbBi(SeO4)2", "space_group": "R-3", "property": "spin–orbit splittings at the band edges", "method": {"name": "r²SCAN with spin–orbit coupling", "program": "dft", "known_error": "In our tests on 11 semiconductors with no atom heavier than tellurium, r²SCAN's split-off energies were typically 5% under the measured ones (in Carrier and Wei, arXiv:cond-mat/0403409), while its gaps are usually too narrow, and its spin splittings have had only one test against measurement (Sakano et al., arXiv:1205.3005)."}, "notes": ["The bands, and so the gap, were made self-consistent with spin–orbit coupling, with no atom moved.", "The crystal has an inversion, which with time reversal keeps every level twofold, so no band's spins are split.", "Coordinates of k are in the reciprocal axes of the conventional cell.", "The remaining notes are on the crystal's structure and ground state.", "With spin–orbit coupling a gap in r²SCAN is usually too narrow, so it needn't be nearer the real one than the gap without."], "structure": {"cell": {"a": 5.299, "c": 24.871}, "sites": [["Rb", "3a", 0, 0, 0], ["Bi", "3b", 0, 0, 0.5], ["Se", "6c", 0, 0, 0.2464], ["O", "6c", 0, 0, 0.3114], ["O", "18f", -0.0042, 0.2918, 0.2231]], "relaxed_in": "r²SCAN", "starting_structure": "a calculated one from the Alexandria database"}, "values": {"r²SCAN_gap_without_the_coupling_eV": 3.83, "r²SCAN_gap_with_the_coupling_eV": 3.39, "valence_top_at": "near k = (0.32, −0.25, 0.53)", "conduction_bottom_at": "zone-boundary point k = (0, 0, 1.5)", "valence_spin_splitting_meV": 0, "valence_spin_splitting_coefficient_α_eV_Å": 0, "conduction_spin_splitting_meV": 0, "conduction_spin_splitting_coefficient_α_eV_Å": 0}, "ground_state": {"method": "r²SCAN", "program": "dft", "energy_above_hull_meV_per_atom": 16, "magnetic_order": "none"}, "notes_on_the_results": {"notes": ["Without the coupling, neither edge is a threefold level that lies clear of the other bands, so no split-off energy is given.", "The remaining notes are on the crystal's structure and ground state.", "The crystal lies 16 meV per atom above another structure of this formula, one built by analogy with a form of RbLaSe₂O₈, in space group P2_1/c.", "Without spin–orbit coupling, a wide gap in r²SCAN of an oxide of Bi is typically within about 10% of the measured edge of absorption."]}, "run_times": {"this_property": ["r²SCAN+SOC single point with band energies (12 atoms, 49 k-points, with a search for the band edges over many further k-points): 15 s on 16 vCPUs (Intel Xeon)."]}}